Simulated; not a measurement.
{"formula": "NiF2", "space_group": "P4_2/mnm", "property": "surface energy and band edges", "of": {"face": "(1 0 0)", "termination": "F, with Ni at 0.92 Å beneath it as cut"}, "method": {"name": "r²SCAN+U (U = 2.4 eV on Ni) on a slab, with HSE06 for the band edges that are marked so", "program": "dft", "known_error": "Magnets with a gap are untested, and on ten faces of other crystals ionisation energies were on average 0.8 eV too low in r²SCAN and 0.4 eV off in HSE06, and up to 1.7 and 1.1 too low. No slab in those tests had a U."}, "notes": ["The slab was started in the crystal's magnetic order, and no other was tried at the face.", "The band edges are the crystal's own, and leave out the face's states in the gap.", "The moments are sizes, for each element's outermost atoms, however deep those lie. Each is within a sphere whose radius is about 0.4 of its atom's shortest bond, so a change in that bond at the face changes the value by that alone.", "The cut breaks 14.0 Ni–F (2.00 Å) bonds per nm², for the two new faces together.", "With a U, the d or f electrons at a face may have several states, and no other was sought.", "The slab is bare and stoichiometric. A learned potential (PET-OMat) chose its cut and starting positions, from which r²SCAN+U relaxed it, with its middle held. A reconstruction may have been missed.", "The remaining notes are on the crystal's structure and ground state.", "In our tests on five chlorides and bromides, the gap in r²SCAN with a U was up to 1.5 eV too narrow. We have tested no fluoride, whose gap may be several eV too narrow.", "r²SCAN+U can choose the wrong magnetic order, or give one to a crystal that really has none."], "structure": {"cell": {"a": 4.663, "c": 3.073}, "sites": [["Ni", "2a", 0, 0, 0], ["F", "4f", 0.303, 0.303, 0]], "relaxed_in": "r²SCAN+U (U = 2.4 eV on Ni)", "starting_structure": "a calculated one from the Materials Project", "slab": {"atoms": 30, "thickness_A": 23.3, "surface_cell": {"a": 3.07, "b": 4.66, "gamma": 90.0}}}, "values": {"surface_energy_J_per_m2": 0.86, "ionisation_energy_eV": 8.87, "electron_affinity_eV": 4.1, "ionisation_energy_hse06_eV": 9.57, "electron_affinity_hse06_eV": 3.59, "gap_at_face_eV": 4.2, "filled_surface_states_above_valence_top_eV": 0.4, "empty_surface_states_below_conduction_bottom_eV": 0.17, "tensile_surface_stress_averaged_over_directions_N_per_m": 0.9, "outer_atoms_move_out_from_slab_middle_A": {"F": 0.03}, "moment_within_spheres_of_topmost_atoms_μB": {"Ni": 1.72}, "their_moment_within_spheres_in_the_crystal_μB": {"Ni": 1.75}}, "ground_state": {"method": "r²SCAN+U", "program": "dft", "energy_above_hull_meV_per_atom": 0, "magnetic_order": "antiferromagnetic"}, "notes_on_the_results": {"notes": ["The remaining notes are on the crystal's structure and ground state.", "The crystal's relaxation began in space group Pnnm with 6 atoms in the primitive cell, and ended within 0.03 Å of the higher symmetry of space group P4_2/mnm."]}, "run_times": {"this_property": ["The learned potential PET-OMat, first guess at the structure, which DFT may not use (6 atoms): 11 s on 4 vCPUs (Intel Xeon).", "The learned potential PET-OMat, screening and relaxations of candidate slabs, 3 runs (at most 96 atoms): from 18 s (1 face) to 4.6 min (13 faces) on 16 vCPUs (AMD EPYC), summing to 5.9 min.", "r²SCAN+U relaxation in a fixed cell, 6 runs (spin-polarised, cell with vacuum): from 16 s (24 atoms, 18 k-points, 4 steps) to 33 s (36 atoms, 12 k-points, 4 steps) on 16 vCPUs (AMD EPYC), summing to 2.5 min.", "r²SCAN+U single point, 5 runs (spin-polarised, cell with vacuum): from 15 s (24 atoms, 20 k-points) to 29 s (36 atoms, 20 k-points) on 16 vCPUs (AMD EPYC), summing to 1.9 min.", "r²SCAN+U single point, 7 runs (spin-polarised): from 9 s (6 atoms, 224 k-points) to 41 s (18 atoms, 35 k-points, cell with vacuum) on 4 vCPUs (AMD EPYC), summing to 2.4 min.", "r²SCAN+U single point with band energies, 3 runs (spin-polarised, cell with vacuum): from 54 s (30 atoms, 35 k-points, bands at 37 k-points) to 61 s (36 atoms, 28 k-points, bands at 28 k-points) on 16 vCPUs (AMD EPYC), summing to 2.8 min.", "r²SCAN+U single point with band energies, 2 runs (6 atoms, bands at 1 k-point, spin-polarised): 8 s (64 k-points) and 10 s (175 k-points) on 4 vCPUs (AMD EPYC).", "HSE06 single point with band energies (6 atoms, 64 k-points, bands at 3 k-points, spin-polarised): 13 s on 16 vCPUs (AMD EPYC).", "HSE06 single point, 3 runs (spin-polarised, cell with vacuum): from 52 s (18 atoms, 12 k-points) to 77 s (24 atoms, 9 k-points) on 16 vCPUs (AMD EPYC), summing to 3.1 min.", "Together these used 4.6 vCPU-hours.", "These runs were for 3 cuts of its faces together."]}}